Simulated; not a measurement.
{"formula": "V2RhIr", "space_group": "P4/mmm", "property": "magnetocrystalline anisotropy and orbital moments", "method": {"name": "r²SCAN with spin–orbit coupling, in the projected form, by second variation, summed by tetrahedra, without the spins' canting", "program": "dft", "known_error": "On 20 ferromagnetic metals in our tests, given their measured structures and orders, it had the measured easy direction for 16 and the anisotropy constant within a factor of two for 10, but another order can reverse its sign. r²SCAN has no unique form for spins that can tilt. On 60 random magnets with small cells, in the DFT code but with smearing, older PAW data and coarser k-meshes, the spin–orbit part in its multicollinear form, which we trust less, differed from the projected form's by a median of 21%, and had the other sign for 6."}, "notes": ["With so heavy an element, second variation can be a third off a self-consistent result.", "The anisotropy is for 0 K, and includes the dipolar energy. We haven't tested the orbital moments against measurements."], "caution": "The crystal's structure or ground state is in some doubt; see the notes after the results.", "values": {"anisotropy_constant_MJ_per_m3": 0.24, "anisotropy_energy_meV_per_magnetic_atom": 0.04, "easy_axis": "c", "hard_axis": "[110]", "direction_is_clear_of_the_k_point_error": true, "orbital_moments_μB": {"spins along c": {"V": 0.005}, "spins along [1 −1 0]": {"V": -0.006}}}, "structure": {"cell": {"a": 3.872, "c": 3.623}, "sites": [["V", "2e", 0, 0.5, 0.5], ["Rh", "1a", 0, 0, 0], ["Ir", "1c", 0.5, 0.5, 0]], "relaxed_in": "r²SCAN", "starting_structure": "a calculated one from the Alexandria database"}, "ground_state": {"method": "r²SCAN", "program": "dft", "energy_above_hull_meV_per_atom": 41, "magnetic_order": "antiferromagnetic"}, "notes_on_the_results": {"notes": ["In the calculated order, spins are opposed in 3/4 of the V–V pairs at 2.74 Å and in none at 3.62 Å. The real crystal's pattern can be another.", "Spin–orbit coupling is added to the collinear state by second variation. In r²SCAN the spin moments within atomic spheres are V ±0.55 μB.", "The easiest direction is c. Spins along [1 −1 0] cost 0.0399 meV per magnetic atom more, and along [110], the hardest, 0.0982. The barrier between the first two is K = 0.235 MJ/m³, to within about 0.029 from the k-points and how they are summed. The order has less symmetry than the crystal, and this is for the domain whose spins are reversed by the shortest step along [1 −1 0] and kept by that along [110].", "In meV per magnetic atom, the energy along [1 −1 0] less that along c is made of +0.0356 from spin–orbit coupling in second variation with smearing, +0.0041 from removing the smearing and +0.0001 from the dipolar fields between the atoms (without a sample's shape). Half the change in each element's spin–orbit energy is V +0.0010, Rh −0.0060, Ir +0.0376. That splits what two elements cause together equally between them, and would add up to the first part if second order were exact.", "Orbital moments are means over a site's atoms, projected on orthogonalised (Löwdin) atomic orbitals, in second variation, and positive where parallel to the atom's spin.", "The dipolar part is summed over the spin density of the run without spin–orbit coupling. It leaves out each atom's field on itself, taking an atom to be all the points that lie nearest to it. With touching spheres as the atoms, it would be +0.0000 meV per magnetic atom, in place of +0.0001.", "In its projected form, r²SCAN sees the spin density only along the direction that is being tested, so a tilt of the spins away from that direction has no exchange field. Symmetry lets the spins cant when they lie along some of these directions. The projected form leaves out the energy of that canting, which can exceed the whole anisotropy, and reverse its sign.", "The finest k-mesh has 1,728 points. The directions' energies are summed on it by tetrahedra, which have no smearing but converge more slowly with the k-mesh. The density, the spin and orbital moments and the elements' shares have a Gaussian smearing of 0.1 eV. The PAW data and the cutoff, of 627 eV, are the defaults of the DFT code.", "The remaining notes are on the crystal's structure and ground state.", "DFT often gives a metal weak moments that the real one lacks, so this one's may not be real.", "In its magnetic order, a distortion strains the crystal by up to 0.3%, which is averaged out in the structure that is given."]}, "run_times": {"this_property": ["r²SCAN single point (16 atoms, 216 k-points, spin-polarised): 54 s on 8 vCPUs (Intel Xeon).", "NumPy and SciPy, dipolar sum over the spin density: 10 s on 8 vCPUs (Intel Xeon).", "r²SCAN single point with force-theorem magnetic anisotropy, continued from the converged state (16 atoms, 216 k-points, 1,728-point k-mesh for the non-self-consistent bands, spin-polarised): 9.4 min on 8 vCPUs (Intel Xeon).", "Together these used 84 vCPU-minutes."]}}